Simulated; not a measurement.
{"formula": "Ba6RhAu2S", "space_group": "R3", "property": "Bader charges", "method": {"name": "r²SCAN, with Bader's analysis of the density", "program": "our DFT code", "known_error": "In our tests on over 100 crystals, our DFT code's and VASP's mean charges of an element differed by 0.01 e in the median, and by about 0.3 e at most, in perchlorates, where our DFT code's match a calculation with all the electrons."}, "notes": ["A Bader charge is not an oxidation state: in a salt it's usually smaller, and in an alloy it also counts how the atoms share the space.", "Our own script averages the atoms' charges, and gives any maximum of the density on a bond between two like atoms of a non-metal or metalloid to those atoms.", "Electrons between the atoms, as in an electride, count as an atom's unless the density has a maximum there.", "The values leave out spin–orbit coupling."], "structure": {"cell": {"a": 7.971, "c": 22.471}, "sites": [["Ba", "9b", 0.0034, 0.6357, 0], ["Ba", "9b", 0.0132, 0.3728, 0.4956], ["Rh", "3a", 0, 0, 0.7409], ["Au", "3a", 0, 0, 0.4319], ["Au", "3a", 0, 0, 0.929], ["S", "3a", 0, 0, 0.2419]], "relaxed_in": "r²SCAN", "starting_structure": "a calculated one from the Alexandria database"}, "values": {"mean_charges_e": {"Ba": 1.09, "Rh": -1.89, "Au": -1.56, "S": -1.54}, "mean_basin_volumes_Å3": {"Ba": 37.2, "Rh": 44.9, "Au": 52.8, "S": 38.6}}, "ground_state": {"method": "r²SCAN", "program": "our DFT code", "energy_above_hull_meV_per_atom": 88, "magnetic_order": "none"}, "run_times": {"this_property": ["Our DFT code, r²SCAN single point with Bader charges (10 atoms, 245 k-points): 23 s on 16 vCPUs (AMD EPYC)."]}}